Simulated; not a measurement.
{"formula": "Ba2SrB2S6", "space_group": "C2/m", "property": "Seebeck coefficient against doping and temperature", "of": {"carriers": "holes"}, "method": {"name": "Boltzmann equation at a constant relaxation time, on HSE06's bands with spin–orbit coupling, as our own script fitted them to its levels and r²SCAN's", "program": "The DFT code and BoltzTraP2 26.3.1", "known_error": "In our only tests with gaps over 1 eV in r²SCAN, on three oxides and TiCoSb, whose gaps reach 2.2 eV, it fell short of all 14 measured coefficients, typically by a third."}, "notes": ["BoltzTraP2 interpolated the bands from 310 k-points that symmetry leaves distinct, and misses further points near the edges by about 1 meV.", "Each mass is that of one parabolic band with as many holes and the same conductivity or Seebeck coefficient.", "While one sign of carrier conducts, the coefficient depends on how the relaxation time changes with energy, and not on its length. The second set of values has scattering in proportion to the density of states, which in doped crystals missed measurements by more, nearly always falling short, and sometimes had the wrong sign.", "The highest power factor is sought among the dopings of 10¹⁷ to 10²¹ per cm³ that give the coefficient the carriers' own sign, and leave the Fermi level within 0.5 eV of the gap.", "Doping only moves the Fermi level in the static crystal's bands, which is crude at 10²¹ per cm³. Phonon drag and polarons are left out, and whether the crystal can be so doped or so heated isn't calculated.", "The remaining notes are on the crystal's structure and ground state.", "The gap in r²SCAN+rVV10 is typically 20 to 30% too narrow, by our tests."], "caution": "Some of these results are doubtful; see the notes after them.", "structure": {"cell": {"a": 11.586, "b": 6.607, "c": 8.143, "beta": 118.77}, "sites": [["Ba", "4i", 0.2062, 0, 0.703], ["Sr", "2a", 0, 0, 0], ["B", "4i", 0.4599, 0, 0.2601], ["S", "4i", 0.2818, 0, 0.1521], ["S", "8j", 0.0513, 0.2636, 0.3135]], "relaxed_in": "r²SCAN+rVV10", "starting_structure": "a calculated one from the Alexandria database"}, "values": {"net_doping_per_cm3": [1e+18, 1e+19, 1e+20, 1e+21], "seebeck_coefficient_microvolt_per_K": {"300 K": [564, 367, 178, 55], "600 K": [654, 456, 262, 95], "900 K": [703, 505, 308, 125]}, "seebeck_coefficient_with_scattering_by_density_of_states_microvolt_per_K": {"300 K": [518, 321, 141, 28], "600 K": [608, 410, 218, 58], "900 K": [656, 457, 262, 82]}, "seebeck_coefficient_by_axis_microvolt_per_K": {"best conducting": {"300 K": [570, 373, 184, 52], "600 K": [655, 457, 263, 94], "900 K": [703, 505, 309, 126]}, "second": {"300 K": [554, 357, 171, 58], "600 K": [652, 454, 261, 93], "900 K": [700, 502, 306, 120]}, "third": {"300 K": [535, 337, 144, 83], "600 K": [638, 440, 251, 132], "900 K": [718, 520, 328, 167]}}, "conductivity_over_relaxation_time_1e18_per_ohm_m_s": {"300 K": [0.032, 0.32, 3.0, 25], "600 K": [0.028, 0.27, 2.7, 24], "900 K": [0.025, 0.25, 2.4, 21]}, "conductivity_over_relaxation_time_by_axis_1e18_per_ohm_m_s": {"best conducting": {"300 K": [0.062, 0.62, 6.0, 51], "600 K": [0.056, 0.56, 5.5, 48], "900 K": [0.05, 0.5, 5.0, 44]}, "second": {"300 K": [0.03, 0.29, 2.7, 23], "600 K": [0.024, 0.24, 2.4, 21], "900 K": [0.022, 0.22, 2.1, 19]}, "third": {"300 K": [0.0032, 0.032, 0.27, 1.6], "600 K": [0.0022, 0.022, 0.21, 1.8], "900 K": [0.002, 0.02, 0.2, 1.9]}}, "fermi_level_below_the_valence_band_top_eV": {"300 K": [-0.11, -0.05, 0.02, 0.18], "600 K": [-0.27, -0.15, -0.03, 0.17], "900 K": [-0.46, -0.28, -0.09, 0.14]}, "conductivity_mass_in_electron_masses": {"300 K": [0.89, 0.89, 0.94, 1.1], "600 K": [1.0, 1.0, 1.0, 1.2], "900 K": [1.1, 1.1, 1.2, 1.3]}, "seebeck_mass_in_electron_masses": {"300 K": [1.7, 1.7, 1.7, 1.8], "600 K": [1.7, 1.7, 1.7, 1.7], "900 K": [1.7, 1.7, 1.7, 1.6]}, "highest_power_factor_over_relaxation_time_1e10_W_per_m_K2_s": {"300 K": 9.7, "600 K": 25, "900 K": 36}, "doping_at_that_power_factor_per_cm3": {"300 K": 1e+20, "600 K": 4e+20, "900 K": 6e+20}, "seebeck_coefficient_at_that_power_factor_microvolt_per_K": {"300 K": 153, "600 K": 148, "900 K": 166}, "gap_of_these_bands_eV": 3.09}, "ground_state": {"method": "r²SCAN+rVV10", "program": "dft", "energy_above_hull_meV_per_atom": 43, "magnetic_order": "none"}, "notes_on_the_results": {"notes": ["The bands are r²SCAN's, corrected by a fit to HSE06's own levels at 42 k-points. Near the edges the fit misses a point that is left out of it by about 2 meV, on average.", "The bands have a gap of 3.09 eV, against a gap of 2.48 eV in r²SCAN with spin–orbit coupling.", "Within 0.3 eV of their top, the valence bands have maxima at a point near k = (0.14, 0, −0.25) (2 valleys). Here k is in the reciprocal axes of the conventional cell. Valleys with a barrier of under 15 meV between them count as one.", "The values without an axis are for grains of all orientations side by side. In so low a symmetry the axes are the conductivity's principal ones, which are found anew at each doping and temperature. It can conduct under 5% as well along the third as it does at best, so the coefficient there is of little use."]}, "run_times": {"this_property": ["r²SCAN single point, 2 runs (11 atoms): 7 s (36 k-points) and 18 s (144 k-points) on 4 vCPUs (AMD EPYC).", "r²SCAN single point with band energies (11 atoms, 36 k-points, bands at 86 k-points): 7 s on 16 vCPUs (AMD EPYC).", "r²SCAN single point with band energies, 2 runs (11 atoms, 36 k-points): 13 s (bands at 24 k-points) and 14 s (bands at 30 k-points) on 4 vCPUs (AMD EPYC).", "r²SCAN+SOC single point with band energies, 5 runs (11 atoms, 36 k-points): from 11 s (bands at 10 k-points) to 56 s (bands at 170 k-points) on 16 vCPUs (Intel Xeon), summing to 2.3 min.", "Gaussian-process model of a hybrid's correction to the bands, 3 runs: 2 s each on 4 vCPUs (AMD EPYC), summing to 6 s.", "HSE06+SOC single point with band energies, 2 runs (11 atoms, 3×3×3 k-mesh, light settings): 66 s (bands at 14 k-points) and 2.2 min (bands at 18 k-points) on 16 vCPUs (Intel Xeon).", "BoltzTraP2, band interpolation and Boltzmann transport (11 atoms, 9 bands, 310 irreducible k-points): 7 s on 4 vCPUs (AMD EPYC).", "BoltzTraP2, band interpolation and search for valleys (11 atoms, 9 bands, 310 irreducible k-points): 4 s on 4 vCPUs (AMD EPYC).", "Together these used 96 vCPU-minutes."]}}